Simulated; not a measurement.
{"formula": "NbON", "space_group": "C2/m", "property": "relaxed structure and formation energy", "method": {"name": "r²SCAN", "program": "dft", "known_error": "On oxides and halides in our tests, it missed measured formation enthalpies by 0.07 eV per atom and volumes by 1% on average. Its competing phases and elements may have used any of our builds. Put on one zero, their energies agreed within 0.13 meV per atom in nine of ten, but about one magnetic run in fifty ended in another state."}, "notes": ["A learned potential took the relaxation's first steps, and DFT finished it. No distortion of lower symmetry was looked for, except any that an order of spins or orbitals brings, so the crystal may be unstable against one.", "The hull is built from a list of measured and predicted phases of these elements, in the same method. Most of those were relaxed by a learned potential and then loosely by DFT, which in a few left the potential's cell as it was.", "In our tests the cohesive energies of 22 transition metals missed by 0.4 eV per atom on average, and a compound carries its elements' errors in proportion.", "A label such as Nb1 counts that element's sites, in the structure's order.", "The formation energy is relative to bcc Nb, O₂ molecules and N₂ molecules.", "The relaxed crystal is itself among the listed phases, one from the Materials Project.", "The gap in r²SCAN is typically 20 to 30% too narrow, by our tests."], "caution": "Some of these results are doubtful; see the notes after them.", "structure": {"cell": {"a": 13.064, "b": 3.852, "c": 6.778, "beta": 107.85}, "sites": [["Nb", "4i", 0.1041, 0, 0.216], ["Nb", "4i", 0.1863, 0, 0.8095], ["O", "4i", 0.1414, 0, 0.5084], ["O", "4i", 0.3665, 0, 0.7907], ["N", "4i", 0.053, 0, 0.8611], ["N", "4i", 0.2583, 0, 0.1464]], "relaxed_in": "r²SCAN", "before_relaxation": {"source": "a calculated one from the Materials Project", "space_group": "C2/m", "cell": {"a": 13.253, "b": 3.904, "c": 6.848, "beta": 107.54}, "sites": [["Nb", "4i", 0.1055, 0, 0.2151], ["Nb", "4i", 0.1887, 0, 0.8105], ["O", "4i", 0.1409, 0, 0.5087], ["O", "4i", 0.3662, 0, 0.7901], ["N", "4i", 0.0556, 0, 0.8613], ["N", "4i", 0.2601, 0, 0.1481]]}}, "values": {"formation_energy_eV_per_atom": -1.931, "energy_above_hull_meV_per_atom": 58, "cohesive_energy_eV_per_atom": 6.62, "band_gap_eV": 1.99, "gap_is_direct": false, "least_direct_gap_eV": 2.17, "density_g_per_cm3": 5.03, "volume_Å3_per_atom": 13.53, "magnetic_order": "none", "dimensions_of_bonding": 3, "is_polar": false, "nearest_neighbours_Å": {"Nb–N": 1.88, "Nb–O": 1.89}, "neighbours": {"Nb1": "3 O (1 at 1.89 and 2 at 1.97 Å) and 3 N (1 at 1.96, 1 at 2.21 and 1 at 2.29 Å) [NbO₃N₃ octahedron, uneven bonds, angles 77 to 105°]", "Nb2": "4 N (1 at 1.88, 2 at 2.05 and 1 at 2.19 Å) and 2 O at 1.94 and 2.40 Å [NbN₄O₂ octahedron, uneven bonds, angles 72 to 106°]", "O1": "2 Nb at 1.89 and 1.94 Å (177° apart)", "O2": "3 Nb (2 at 1.97 and 1 at 2.40 Å, the nearest two 157° apart)", "N1": "3 Nb (1 at 1.88, 1 at 1.96 and 1 at 2.29 Å, the nearest two 155° apart)", "N2": "4 Nb (2 at 2.05, 1 at 2.19 and 1 at 2.21 Å)"}, "shortest_distances_of_other_pairs_Å": {"Nb–Nb": 3.24}, "lowest_mixture_of_other_formulas": [{"formula": "Nb3N5", "space_group": "Cmcm", "share_of_atoms": 0.533, "formation_energy_eV_per_atom": -1.075, "structure_is_from": "the Materials Project"}, {"formula": "Nb2O5", "space_group": "C2/c", "share_of_atoms": 0.467, "formation_energy_eV_per_atom": -2.889, "structure_is_from": "the Materials Project"}], "energy_above_that_mixture_meV_per_atom": -10}, "measured": ["Measured on NbNO (P21/c): band gap 2.1 eV (film).", "Measured on NbNO (P21/c): optical gap 2.1 eV (at an unstated temperature, on a film).", "Measured on NbNO (P21/c): volume 10.65 Å³/atom (diffraction)."], "notes_on_the_results": {"notes": ["Through its 3 O and 3 N, Nb1 shares edges with 4 Nb, and corners with 4 Nb (Nb–N/O–Nb 155 to 177°). Through its 2 O and 4 N, Nb2 shares edges with 5 Nb, and corners with 4 Nb (Nb–N/O–Nb 140 to 177°).", "The crystal lies 58 meV per atom above another structure of this formula, a measured one (COD 1525453) in space group P2_1/c. That structure has a formation energy of −1.989 eV per atom and 10.7 Å³ per atom, and is listed with 12 atoms in its primitive cell. On its own mesh of k-points, that structure's gap is 2.0 eV in r²SCAN.", "No moments survive from a start with parallel spins.", "The band gap is indirect, from a point near k = (0.66, 0.33, −0.03) to the zone-boundary point k = (0, 0, 0.5). The least direct gap lies at the zone-boundary point k = (1, 0, 0). Here k is in the reciprocal axes of the conventional cell."]}, "run_times": {"relaxation_and_ground_state": ["The learned potential PET-MAD, first guess at the structure, which DFT may not use (12 atoms): 12 s on 4 vCPUs (Intel Xeon).", "r²SCAN single point, 2 runs (12 atoms): 7 s (72 k-points, spin-polarised) and 16 s (240 k-points) on 4 vCPUs.", "r²SCAN relaxation (12 atoms, 72 k-points, 9 steps): 12 s on 16 vCPUs (AMD EPYC).", "r²SCAN single point with band energies (12 atoms, 72 k-points, bands at 113 k-points): 6 s on 16 vCPUs (AMD EPYC).", "r²SCAN single point with band energies, 2 runs (12 atoms, 72 k-points): 10 s (bands at 41 k-points) and 10 s (bands at 30 k-points) on 4 vCPUs (Intel Xeon).", "Together these used 8.5 vCPU-minutes."]}}